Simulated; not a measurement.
{"material": "amorphous Ge₀.₈Si₀.₂O₂ on Si", "family": "amorphous insulators on silicon, germanium and other cubic channels", "design": {"channel": "Si", "host": "Ge", "guest": "Si", "share": 0.2, "nitrogen": 0}, "what": "one periodic stack of amorphous Ge₀.₈Si₀.₂O₂ and Si(001), with two interfaces", "formula": "Ge32O96Si96", "method": "A stack is periodic, with two abrupt interfaces on Si(001), and has no native oxide, interlayer, hydrogen or fixed charge. The insulator has just enough extra anions to take the electrons of the faces' cut bonds. The insulator was melted and quenched between the faces by the learned potential PET-MAD, with every mass set to 25 u, under restraints that keep the channel whole, its back bonds free of anions, the anions apart and the film unpolarised. Then r²SCAN relaxed it for up to about eight steps at one k-point, with the channel's inner planes held, and lined up the two sides by the potentials at their atoms. The insulator's edges are medians over 6 cells of the glass alone, which PET-MAD quenched and r²SCAN relaxed. They are from PBE0 with 1/ε∞ of exact exchange, in one snapshot of PET-MAD's zero-point and 300 K vibrations. The channel's edges are HSE06's at r²SCAN's lattice, with the valence edge raised as spin–orbit coupling raises r²SCAN's. The code is our DFT code, but for the channel's lattice and spin–orbit shift and the glass's ε∞, which are VASP's.", "check_against_measurements": {"summary": "This method failed its check, against internal photoemission from one group on 12 channels and photoemission from seven groups on silicon. Between channels, a change in the insulator's conduction edge over the channel's valence edge was 0.68 eV off (root mean square), where 0.5 was allowed and predicting no change gives 0.70. A change of insulator was 0.69 eV off for electrons, against 0.64, and 0.87 for holes, against 0.92. Without silica, both were about twice as far off as predicting no change. Against internal photoemission, the conduction edges of insulators other than silica lay 0.5 eV too low on silicon, on average, and 0.5 eV too high on germanium. Barriers for holes were 0.7 eV too high on average, and Al₂O₃'s and HfO₂'s on silicon 0.9 to 2.3 eV too high. Nine of the alloy channels weren't compared, SiGe among them. The channel's gap, which the barrier for electrons subtracts, is unchecked, as are the density, the permittivity and the bonds.", "properties": {}}, "caveats": ["The potential feels no long-range field, and it sets where the ions near the interface end up, and so the interface's dipole. Melting eight pairs again in r²SCAN moved their mean barriers by up to 0.7 eV, and the standard errors leave that out.", "A stack has a gap if r²SCAN gives it over 0.3 eV at its one k-point. The others are averaged in, and the mean is unsound if they are the majority.", "By our own rule, a cell is partly crystallised if its cations' strongest Bragg peak is over half a perfect crystal's. Glassy ones have 0.15 to 0.4 of it, and some lie between.", "The hybrid's gaps of these glasses can miss those of real films by about 2 eV either way. Silica's is 9.9 eV against a measured 8.9 (Afanas'ev and Stesmans, 2000)."], "this_stack": {"electron_barrier_ev": null, "hole_barrier_ev": null, "r2scan_gap_at_one_k_point_ev": 0.086}, "mean_of_all_stacks": {"electron_barrier_ev": null, "hole_barrier_ev": null, "percent_with_a_gap": 40.0}, "partly_crystallised": false, "strongest_bragg_peak_of_the_cations": 0.322, "mean_atom_of_the_channel_faces": {"bonds_to_insulator_anions": 2.188, "bonds_to_insulator_cations": 0.062, "bonds_along_the_face": 0.0, "share_with_under_four_bonds": 0.0}, "largest_force_left_ev_angstrom": 0.055, "quench_ps": 14.1, "structure_from_learned_potential": {"lattice_angstrom": [[10.88, 0.0, 0.0], [0.0, 10.88, 0.0], [0.0, 0.0, 32.619]], "sites_fractional": [["Si", 0.0241, 0.0261, 0.4255], ["Si", 0.2344, 0.232, 0.4302], ["Si", 0.0156, 0.5197, 0.4125], ["Si", 0.227, 0.7267, 0.4152], ["Si", 0.5185, 0.0198, 0.4215], ["Si", 0.7261, 0.2322, 0.4172], ["Si", 0.5042, 0.5651, 0.4371], ["Si", 0.7323, 0.704, 0.4104], ["Si", 0.1244, 0.3632, 0.3771], ["Si", 0.368, 0.1244, 0.3784], ["Si", 0.1233, 0.8823, 0.3787], ["Si", 0.3799, 0.6193, 0.3782], ["Si", 0.6304, 0.3655, 0.3711], ["Si", 0.8776, 0.1233, 0.3796], ["Si", 0.6205, 0.8679, 0.3793], ["Si", 0.8783, 0.6187, 0.3675], ["Si", 0.9966, 0.2471, 0.3346], ["Si", 0.2499, 0.9997, 0.3348], ["Si", 0.0035, 0.7574, 0.3331], ["Si", 0.25, 0.4943, 0.336], ["Si", 0.4928, 0.2466, 0.3344], ["Si", 0.7498, 0.9957, 0.3368], ["Si", 0.4975, 0.7486, 0.3349], ["Si", 0.7474, 0.4948, 0.3307], ["Si", 0.125, 0.125, 0.2918], ["Si", 0.375, 0.375, 0.2918], ["Si", 0.125, 0.625, 0.2918], ["Si", 0.375, 0.875, 0.2918], ["Si", 0.625, 0.125, 0.2918], ["Si", 0.875, 0.375, 0.2918], ["Si", 0.625, 0.625, 0.2918], ["Si", 0.875, 0.875, 0.2918], ["Si", 0.0, 0.0, 0.2502], ["Si", 0.25, 0.25, 0.2502], ["Si", 0.0, 0.5, 0.2502], ["Si", 0.25, 0.75, 0.2502], ["Si", 0.5, 0.0, 0.2502], ["Si", 0.75, 0.25, 0.2502], ["Si", 0.5, 0.5, 0.2502], ["Si", 0.75, 0.75, 0.2502], ["Si", 0.125, 0.375, 0.2085], ["Si", 0.375, 0.125, 0.2085], ["Si", 0.125, 0.875, 0.2085], ["Si", 0.375, 0.625, 0.2085], ["Si", 0.625, 0.375, 0.2085], ["Si", 0.875, 0.125, 0.2085], ["Si", 0.625, 0.875, 0.2085], ["Si", 0.875, 0.625, 0.2085], ["Si", 0.0, 0.25, 0.1668], ["Si", 0.25, 0.0, 0.1668], ["Si", 0.0, 0.75, 0.1668], ["Si", 0.25, 0.5, 0.1668], ["Si", 0.5, 0.25, 0.1668], ["Si", 0.75, 0.0, 0.1668], ["Si", 0.5, 0.75, 0.1668], ["Si", 0.75, 0.5, 0.1668], ["Si", 0.125, 0.125, 0.1251], ["Si", 0.375, 0.375, 0.1251], ["Si", 0.125, 0.625, 0.1251], ["Si", 0.375, 0.875, 0.1251], ["Si", 0.625, 0.125, 0.1251], ["Si", 0.875, 0.375, 0.1251], ["Si", 0.625, 0.625, 0.1251], ["Si", 0.875, 0.875, 0.1251], ["Si", 0.0004, 0.9986, 0.0809], ["Si", 0.2475, 0.2506, 0.0845], ["Si", 0.9992, 0.501, 0.0846], ["Si", 0.2525, 0.7523, 0.084], ["Si", 0.5009, 0.004, 0.0826], ["Si", 0.7445, 0.2509, 0.081], ["Si", 0.5043, 0.4981, 0.0835], ["Si", 0.7554, 0.7536, 0.0817], ["Si", 0.1198, 0.3729, 0.0438], ["Si", 0.3807, 0.1406, 0.0428], ["Si", 0.1354, 0.8748, 0.0399], ["Si", 0.3872, 0.6342, 0.0443], ["Si", 0.6256, 0.3835, 0.0371], ["Si", 0.8725, 0.1265, 0.0394], ["Si", 0.6282, 0.8823, 0.0407], ["Si", 0.8905, 0.6301, 0.0407], ["Si", 0.9673, 0.2834, 0.9998], ["Si", 0.2734, 0.0014, 0.0023], ["Si", 0.0551, 0.7113, 0.9981], ["Si", 0.2542, 0.5049, 0.0099], ["Si", 0.4568, 0.3012, 0.9966], ["Si", 0.7453, 0.0072, 0.995], ["Si", 0.5433, 0.7227, 0.0008], ["Si", 0.7658, 0.5143, 0.9963], ["O", 0.4899, 0.0425, 0.706], ["O", 0.1516, 0.4201, 0.5696], ["O", 0.7766, 0.6776, 0.5899], ["O", 0.9, 0.441, 0.5789], ["Ge", 0.8731, 0.493, 0.9072], ["O", 0.3541, 0.201, 0.4615], ["Si", 0.6966, 0.2784, 0.5075], ["O", 0.8667, 0.3897, 0.9931], ["O", 0.172, 0.1613, 0.8891], ["O", 0.1592, 0.6046, 0.9872], ["Ge", 0.2209, 0.9023, 0.7937], ["O", 0.7811, 0.1937, 0.5375], ["O", 0.9368, 0.044, 0.6829], ["O", 0.4927, 0.6717, 0.4719], ["Ge", 0.3256, 0.7548, 0.8691], ["Si", 0.5712, 0.1379, 0.929], ["Ge", 0.5427, 0.9007, 0.6873], ["O", 0.7744, 0.2565, 0.8152], ["Ge", 0.3592, 0.3532, 0.484], ["O", 0.9126, 0.8814, 0.5445], ["O", 0.4757, 0.7983, 0.8792], ["O", 0.4938, 0.2471, 0.952], ["Ge", 0.3317, 0.06, 0.7178], ["O", 0.1181, 0.8417, 0.7572], ["O", 0.0078, 0.2395, 0.9537], ["Ge", 0.278, 0.9231, 0.5522], ["O", 0.8183, 0.4451, 0.7144], ["Ge", 0.7011, 0.3093, 0.8595], ["O", 0.7914, 0.5554, 0.9477], ["O", 0.9407, 0.5236, 0.4564], ["O", 0.6621, 0.4947, 0.6021], ["O", 0.3827, 0.8079, 0.5384], ["Ge", 0.3584, 0.7007, 0.5], ["O", 0.6052, 0.0083, 0.5516], ["O", 0.8392, 0.5842, 0.8634], ["O", 0.1612, 0.405, 0.7564], ["O", 0.6444, 0.5825, 0.4206], ["O", 0.0351, 0.4995, 0.9132], ["O", 0.6959, 0.9072, 0.6717], ["O", 0.7266, 0.6543, 0.7434], ["O", 0.4916, 0.9797, 0.4692], ["Ge", 0.9205, 0.182, 0.7103], ["Si", 0.8745, 0.1504, 0.8075], ["O", 0.9173, 0.8429, 0.6326], ["O", 0.6369, 0.822, 0.7928], ["Ge", 0.1372, 0.5518, 0.8749], ["O", 0.6102, 0.4294, 0.841], ["O", 0.4159, 0.4128, 0.6081], ["O", 0.2122, 0.2095, 0.8114], ["O", 0.3566, 0.0601, 0.5414], ["Ge", 0.7714, 0.5135, 0.5582], ["O", 0.867, 0.8297, 0.8917], ["Ge", 0.7791, 0.8884, 0.7892], ["O", 0.3718, 0.9135, 0.9812], ["O", 0.3843, 0.4011, 0.8064], ["O", 0.2428, 0.9763, 0.683], ["O", 0.5232, 0.7622, 0.954], ["Ge", 0.0974, 0.1214, 0.9338], ["Si", 0.8958, 0.649, 0.4796], ["O", 0.041, 0.2747, 0.6922], ["O", 0.6021, 0.2225, 0.6022], ["O", 0.5858, 0.3847, 0.6716], ["O", 0.45, 0.859, 0.6456], ["O", 0.6245, 0.193, 0.8862], ["Ge", 0.9753, 0.7789, 0.7526], ["Ge", 0.3101, 0.4683, 0.5683], ["Ge", 0.0388, 0.5154, 0.5897], ["Ge", 0.2303, 0.3668, 0.8025], ["O", 0.0754, 0.6937, 0.8572], ["O", 0.4884, 0.022, 0.918], ["O", 0.6274, 0.1222, 0.4237], ["Ge", 0.9191, 0.7198, 0.8576], ["O", 0.2664, 0.7669, 0.4615], ["O", 0.5608, 0.2133, 0.5049], ["O", 0.8579, 0.8878, 0.742], ["O", 0.9734, 0.966, 0.4682], ["O", 0.8146, 0.3497, 0.895], ["Ge", 0.5624, 0.3682, 0.6188], ["O", 0.1229, 0.6212, 0.4188], ["O", 0.6434, 0.613, 0.0013], ["O", 0.0126, 0.7365, 0.4898], ["O", 0.8044, 0.0625, 0.6096], ["O", 0.2935, 0.2151, 0.716], ["O", 0.1456, 0.9216, 0.5224], ["Ge", 0.9111, 0.7728, 0.5843], ["Ge", 0.6975, 0.119, 0.576], ["Ge", 0.2882, 0.8572, 0.6498], ["O", 0.2216, 0.3719, 0.4532], ["O", 0.1422, 0.9861, 0.8309], ["O", 0.7971, 0.0225, 0.8154], ["Ge", 0.819, 0.6043, 0.6995], ["O", 0.6823, 0.4135, 0.5273], ["Si", 0.1287, 0.1307, 0.8425], ["O", 0.9829, 0.1616, 0.8409], ["O", 0.2592, 0.4459, 0.6802], ["O", 0.2713, 0.8497, 0.91], ["O", 0.2037, 0.0976, 0.9721], ["Ge", 0.532, 0.4495, 0.7943], ["O", 0.1241, 0.1319, 0.4385], ["O", 0.291, 0.7777, 0.8169], ["O", 0.8233, 0.9067, 0.9683], ["O", 0.9676, 0.6472, 0.7248], ["O", 0.2827, 0.5988, 0.6032], ["O", 0.9402, 0.1562, 0.763], ["O", 0.6765, 0.0986, 0.9627], ["O", 0.7618, 0.2102, 0.7036], ["O", 0.7606, 0.285, 0.4624], ["Si", 0.9275, 0.8743, 0.9349], ["O", 0.1343, 0.4357, 0.8386], ["Ge", 0.2138, 0.5749, 0.6512], ["O", 0.8972, 0.7784, 0.8069], ["Ge", 0.8327, 0.9689, 0.6514], ["O", 0.3646, 0.3418, 0.5363], ["O", 0.0081, 0.9934, 0.9249], ["O", 0.349, 0.4059, 0.9867], ["Ge", 0.1837, 0.3327, 0.7092], ["O", 0.5195, 0.6062, 0.7819], ["O", 0.2267, 0.8995, 0.6023], ["O", 0.5237, 0.7815, 0.7231], ["O", 0.2327, 0.7222, 0.6731], ["O", 0.8169, 0.6138, 0.519], ["Ge", 0.6881, 0.3528, 0.7118], ["Ge", 0.6628, 0.651, 0.6331], ["O", 0.5935, 0.3577, 0.7553], ["Si", 0.6001, 0.7118, 0.7593], ["O", 0.8069, 0.7373, 0.452], ["Ge", 0.4975, 0.0661, 0.5152], ["O", 0.4793, 0.4313, 0.4572], ["O", 0.3211, 0.9971, 0.7671], ["O", 0.0298, 0.6711, 0.5728], ["O", 0.0083, 0.7624, 0.9537], ["Ge", 0.4289, 0.8736, 0.9284], ["O", 0.2878, 0.5993, 0.8829], ["Si", 0.0129, 0.8773, 0.5066], ["O", 0.3129, 0.5609, 0.5203], ["O", 0.0569, 0.5383, 0.6428]]}, "structure_after_r2scan": {"lattice_angstrom": [[10.88, 0.0, 0.0], [0.0, 10.88, 0.0], [0.0, 0.0, 32.619]], "sites_fractional": [["Si", 0.0191, 0.0216, 0.4242], ["Si", 0.2465, 0.2067, 0.4317], ["Si", 0.0145, 0.5235, 0.4126], ["Si", 0.2242, 0.7295, 0.415], ["Si", 0.5188, 0.0173, 0.4205], ["Si", 0.7203, 0.2349, 0.418], ["Si", 0.4967, 0.5655, 0.4369], ["Si", 0.7292, 0.7039, 0.4116], ["Si", 0.1166, 0.3712, 0.375], ["Si", 0.3687, 0.1217, 0.3776], ["Si", 0.1195, 0.8814, 0.3779], ["Si", 0.3768, 0.6218, 0.3778], ["Si", 0.6289, 0.368, 0.3712], ["Si", 0.8743, 0.1255, 0.3802], ["Si", 0.6221, 0.8677, 0.3791], ["Si", 0.8762, 0.6215, 0.3678], ["Si", 0.9955, 0.2453, 0.3345], ["Si", 0.2479, 0.9985, 0.3344], ["Si", 0.0027, 0.7559, 0.3327], ["Si", 0.2499, 0.4952, 0.3358], ["Si", 0.4928, 0.2476, 0.3344], ["Si", 0.7496, 0.9968, 0.3367], ["Si", 0.498, 0.7485, 0.335], ["Si", 0.7477, 0.4956, 0.3311], ["Si", 0.125, 0.125, 0.2918], ["Si", 0.375, 0.375, 0.2918], ["Si", 0.125, 0.625, 0.2918], ["Si", 0.375, 0.875, 0.2918], ["Si", 0.625, 0.125, 0.2918], ["Si", 0.875, 0.375, 0.2918], ["Si", 0.625, 0.625, 0.2918], ["Si", 0.875, 0.875, 0.2918], ["Si", 0.0, 0.0, 0.2502], ["Si", 0.25, 0.25, 0.2502], ["Si", 0.0, 0.5, 0.2502], ["Si", 0.25, 0.75, 0.2502], ["Si", 0.5, 0.0, 0.2502], ["Si", 0.75, 0.25, 0.2502], ["Si", 0.5, 0.5, 0.2502], ["Si", 0.75, 0.75, 0.2502], ["Si", 0.125, 0.375, 0.2085], ["Si", 0.375, 0.125, 0.2085], ["Si", 0.125, 0.875, 0.2085], ["Si", 0.375, 0.625, 0.2085], ["Si", 0.625, 0.375, 0.2085], ["Si", 0.875, 0.125, 0.2085], ["Si", 0.625, 0.875, 0.2085], ["Si", 0.875, 0.625, 0.2085], ["Si", 0.0, 0.25, 0.1668], ["Si", 0.25, 0.0, 0.1668], ["Si", 0.0, 0.75, 0.1668], ["Si", 0.25, 0.5, 0.1668], ["Si", 0.5, 0.25, 0.1668], ["Si", 0.75, 0.0, 0.1668], ["Si", 0.5, 0.75, 0.1668], ["Si", 0.75, 0.5, 0.1668], ["Si", 0.125, 0.125, 0.1251], ["Si", 0.375, 0.375, 0.1251], ["Si", 0.125, 0.625, 0.1251], ["Si", 0.375, 0.875, 0.1251], ["Si", 0.625, 0.125, 0.1251], ["Si", 0.875, 0.375, 0.1251], ["Si", 0.625, 0.625, 0.1251], ["Si", 0.875, 0.875, 0.1251], ["Si", 0.0007, 0.9974, 0.0808], ["Si", 0.247, 0.2502, 0.0845], ["Si", 0.9993, 0.5006, 0.0848], ["Si", 0.2519, 0.7523, 0.0839], ["Si", 0.5, 0.0042, 0.0829], ["Si", 0.7459, 0.2484, 0.0808], ["Si", 0.504, 0.4974, 0.0837], ["Si", 0.7552, 0.7532, 0.0816], ["Si", 0.1185, 0.3718, 0.0441], ["Si", 0.3776, 0.1376, 0.0429], ["Si", 0.1329, 0.8726, 0.0393], ["Si", 0.3847, 0.6317, 0.0449], ["Si", 0.6228, 0.3788, 0.0377], ["Si", 0.8731, 0.1234, 0.0385], ["Si", 0.6253, 0.881, 0.041], ["Si", 0.8893, 0.6283, 0.0409], ["Si", 0.9669, 0.2836, 1.0], ["Si", 0.2724, 0.9974, 0.0024], ["Si", 0.0533, 0.7073, 0.9982], ["Si", 0.2532, 0.5019, 0.0102], ["Si", 0.4544, 0.2961, 0.9975], ["Si", 0.7439, 0.0023, 0.9954], ["Si", 0.5395, 0.7195, 0.0021], ["Si", 0.7621, 0.5106, 0.998], ["O", 0.4619, 0.0415, 0.7049], ["O", 0.1261, 0.4275, 0.5672], ["O", 0.7476, 0.6804, 0.5871], ["O", 0.8716, 0.4439, 0.5834], ["Ge", 0.8562, 0.4947, 0.9076], ["O", 0.3502, 0.1821, 0.4696], ["Si", 0.6787, 0.2907, 0.5073], ["O", 0.8645, 0.3877, 0.992], ["O", 0.1567, 0.1515, 0.8877], ["O", 0.1577, 0.6011, 0.987], ["Ge", 0.2027, 0.8936, 0.7939], ["O", 0.7572, 0.207, 0.5389], ["O", 0.9079, 0.0493, 0.679], ["O", 0.4834, 0.6678, 0.4731], ["Ge", 0.3174, 0.7521, 0.87], ["Si", 0.5693, 0.1308, 0.9299], ["Ge", 0.5155, 0.8991, 0.6872], ["O", 0.7584, 0.2595, 0.8145], ["Ge", 0.3623, 0.3458, 0.4834], ["O", 0.8956, 0.8789, 0.542], ["O", 0.4694, 0.7869, 0.8801], ["O", 0.491, 0.2387, 0.9531], ["Ge", 0.3038, 0.0573, 0.7168], ["O", 0.104, 0.8192, 0.7592], ["O", 0.0145, 0.2432, 0.9543], ["Ge", 0.2631, 0.9255, 0.5521], ["O", 0.7923, 0.4465, 0.7145], ["Ge", 0.6848, 0.307, 0.8595], ["O", 0.7774, 0.5535, 0.9489], ["O", 0.9384, 0.5217, 0.4559], ["O", 0.6326, 0.4997, 0.6017], ["O", 0.3719, 0.814, 0.5381], ["Ge", 0.3487, 0.7053, 0.5002], ["O", 0.5765, 0.0235, 0.547], ["O", 0.8177, 0.5876, 0.8644], ["O", 0.1293, 0.3932, 0.7575], ["O", 0.6378, 0.5853, 0.4208], ["O", 0.0181, 0.5054, 0.9123], ["O", 0.6705, 0.9081, 0.6737], ["O", 0.7059, 0.6666, 0.738], ["O", 0.4831, 0.9791, 0.4675], ["Ge", 0.8941, 0.1851, 0.7076], ["Si", 0.8566, 0.1525, 0.8055], ["O", 0.8838, 0.8412, 0.6315], ["O", 0.6177, 0.8279, 0.7889], ["Ge", 0.1209, 0.5503, 0.8734], ["O", 0.5839, 0.42, 0.8413], ["O", 0.3861, 0.4075, 0.6071], ["O", 0.1997, 0.2019, 0.8109], ["O", 0.3342, 0.0649, 0.541], ["Ge", 0.7498, 0.5198, 0.5593], ["O", 0.8675, 0.833, 0.8913], ["Ge", 0.7619, 0.8904, 0.7869], ["O", 0.3712, 0.9071, 0.9821], ["O", 0.3591, 0.4095, 0.8017], ["O", 0.2155, 0.9736, 0.6819], ["O", 0.519, 0.7522, 0.9547], ["Ge", 0.0943, 0.118, 0.9349], ["Si", 0.8935, 0.6451, 0.4804], ["O", 0.016, 0.2764, 0.6896], ["O", 0.5829, 0.2283, 0.6048], ["O", 0.5586, 0.395, 0.6719], ["O", 0.4252, 0.8568, 0.6449], ["O", 0.6167, 0.1869, 0.8864], ["Ge", 0.9562, 0.7726, 0.7523], ["Ge", 0.285, 0.4734, 0.5671], ["Ge", 0.0136, 0.5159, 0.5908], ["Ge", 0.2091, 0.3599, 0.8023], ["O", 0.058, 0.6852, 0.8507], ["O", 0.4916, 0.0114, 0.9191], ["O", 0.6222, 0.1246, 0.4251], ["Ge", 0.9036, 0.7185, 0.8568], ["O", 0.263, 0.7755, 0.4606], ["O", 0.5405, 0.2308, 0.5038], ["O", 0.8488, 0.8902, 0.7413], ["O", 0.9638, 0.9625, 0.4664], ["O", 0.7988, 0.352, 0.8939], ["Ge", 0.5344, 0.3734, 0.6192], ["O", 0.1259, 0.6188, 0.4206], ["O", 0.641, 0.6114, 0.0047], ["O", 0.0094, 0.7343, 0.4897], ["O", 0.7695, 0.0504, 0.6057], ["O", 0.2657, 0.212, 0.7148], ["O", 0.1315, 0.9229, 0.522], ["Ge", 0.8861, 0.7742, 0.5828], ["Ge", 0.6676, 0.1258, 0.5745], ["Ge", 0.2632, 0.855, 0.649], ["O", 0.2347, 0.3526, 0.4467], ["O", 0.119, 0.9793, 0.8292], ["O", 0.7791, 0.0248, 0.8129], ["Ge", 0.7995, 0.6027, 0.697], ["O", 0.6619, 0.4275, 0.5257], ["Si", 0.1118, 0.1243, 0.8414], ["O", 0.9678, 0.1608, 0.8379], ["O", 0.237, 0.4477, 0.6829], ["O", 0.2675, 0.8488, 0.9107], ["O", 0.2095, 0.0918, 0.9697], ["Ge", 0.5117, 0.4476, 0.794], ["O", 0.1241, 0.1228, 0.4374], ["O", 0.2855, 0.7792, 0.8177], ["O", 0.8138, 0.8944, 0.9692], ["O", 0.9458, 0.646, 0.7218], ["O", 0.2609, 0.5991, 0.604], ["O", 0.9159, 0.159, 0.76], ["O", 0.6788, 0.0953, 0.9626], ["O", 0.7355, 0.2138, 0.7008], ["O", 0.7487, 0.2924, 0.463], ["Si", 0.9219, 0.8699, 0.9362], ["O", 0.119, 0.4253, 0.8404], ["Ge", 0.1921, 0.5729, 0.652], ["O", 0.8727, 0.7744, 0.8058], ["Ge", 0.8017, 0.9694, 0.6498], ["O", 0.3393, 0.3474, 0.5349], ["O", 0.9958, 0.9952, 0.9301], ["O", 0.3484, 0.4022, 0.9872], ["Ge", 0.1571, 0.3312, 0.7091], ["O", 0.5104, 0.6045, 0.7815], ["O", 0.2058, 0.8987, 0.6012], ["O", 0.4931, 0.7789, 0.7225], ["O", 0.2069, 0.7216, 0.6728], ["O", 0.8231, 0.6066, 0.5207], ["Ge", 0.662, 0.3549, 0.711], ["Ge", 0.6429, 0.6522, 0.6339], ["O", 0.5707, 0.3545, 0.755], ["Si", 0.5796, 0.7141, 0.7573], ["O", 0.8009, 0.7331, 0.4539], ["Ge", 0.4675, 0.0809, 0.5103], ["O", 0.4757, 0.4281, 0.4556], ["O", 0.2953, 0.9915, 0.7655], ["O", 0.0083, 0.6737, 0.5764], ["O", 0.0047, 0.7574, 0.9536], ["Ge", 0.4268, 0.8657, 0.9296], ["O", 0.2704, 0.5984, 0.8821], ["Si", 0.0013, 0.8757, 0.5058], ["O", 0.2951, 0.5695, 0.5206], ["O", 0.0367, 0.531, 0.6439]]}, "definitions": "The barrier for holes is the channel's valence edge less the insulator's, and that for electrons is the insulator's conduction edge less the channel's. By our own rule, the glass's valence edge passes over one filled level for every 20 anions, which in oxides usually puts it 0.2 to 0.7 eV under the highest, and with nitrogen can put it further. Its conduction edge passes over up to as many empty levels that are spread over fewer than ten atoms.", "notes_on_the_results": {"why_null": "Most of this design's stacks have no gap, so charge can cross their interfaces and pin the line-up. The mean barriers are left null, as are those of each stack with no gap."}, "run_times": ["r²SCAN and HSE06 on the channel's crystal in our DFT code (8 atoms): 26 s on 16 vCPUs (Intel Xeon).", "melt, quench and vibrations of the glass with PET-MAD, 6 runs (120 atoms): 2,340 to 3,196 s each on 4 vCPUs (AMD EPYC).", "r²SCAN relaxation of the glass in our DFT code, 6 runs (120 atoms): 107 to 389 s each on 16 vCPUs (AMD EPYC, Intel Xeon).", "levels of the glass in our DFT code, once with HSE06 and twice with dielectric-dependent PBE0, 6 runs (120 atoms): 426 to 855 s each on 16 vCPUs (AMD EPYC, Intel Xeon).", "melt and quench of the insulator on the channel with PET-MAD, 10 runs (224 atoms): 963 to 1,662 s each on 16 vCPUs (AMD EPYC, Intel Xeon).", "r²SCAN relaxation of the stack in our DFT code, 10 runs (224 atoms): 125 to 294 s each on 16 vCPUs (AMD EPYC, Intel Xeon)."]}